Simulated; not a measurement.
{"formula": "PbHgTeO6", "space_group": "P-31c", "property": "relaxed structure and formation energy", "method": {"name": "r²SCAN", "program": "dft", "known_error": "On oxides and halides in our tests, it missed measured formation enthalpies by 0.07 eV per atom and volumes by 1% on average. Its competing phases and elements may have used any of our builds. Put on one zero, their energies agreed within 0.13 meV per atom in nine of ten, but about one magnetic run in fifty ended in another state."}, "notes": ["A learned potential took the relaxation's first steps, and DFT finished it. No distortion of lower symmetry was looked for, except any that an order of spins or orbitals brings, so the crystal may be unstable against one.", "The values with spin–orbit coupling rest on a further run, with no atom moved. All the others leave it out. In our tests on four compounds of Pb, formation energies lay 0.12 eV per atom below measured enthalpies on average without the coupling, and 0.03 below with it.", "The hull is built from a list of measured and predicted phases of these elements, in the same method. Most of those were relaxed by a learned potential and then loosely by DFT, which in a few left the potential's cell as it was.", "Without spin–orbit coupling, which lowers free atoms of Tl, Pb, Bi and Po, the cohesive energy is too high.", "Our list of phases has no other structure of this formula, so none was compared."], "caution": "Some of these results are doubtful; see the notes after them.", "values": {"formation_energy_eV_per_atom": -0.856, "energy_above_hull_meV_per_atom": 50, "cohesive_energy_eV_per_atom": 3.37, "band_gap_eV": 0.27, "gap_is_direct": false, "least_direct_gap_eV": 0.35, "density_g_per_cm3": 8.42, "volume_Å3_per_atom": 13.84, "magnetic_order": "none", "formation_energy_with_spin_orbit_eV_per_atom": -0.815, "band_gap_with_spin_orbit_eV": 0.24, "least_direct_gap_with_spin_orbit_eV": 0.3, "dimensions_of_bonding": 3, "is_polar": false, "nearest_neighbours_Å": {"Te–O": 1.94, "Pb–O": 2.17, "Hg–O": 2.4}, "neighbours": {"Pb": "6 O at 2.17 Å [PbO₆ octahedron, angles 75 to 97°]", "Hg": "6 O at 2.40 Å [HgO₆ octahedron, angles 87 to 93°]", "Te": "6 O at 1.94 Å [TeO₆ octahedron, angles 85 to 92°]", "O": "1 Te at 1.94 Å, 1 Pb at 2.17 Å and 1 Hg at 2.40 Å"}, "shortest_distances_of_other_pairs_Å": {"Pb–Hg": 3.97}, "lowest_mixture_of_other_formulas": [{"formula": "Hg3TeO6", "space_group": "Ia-3", "share_of_atoms": 0.37, "formation_energy_eV_per_atom": -0.708, "structure_is_from": "the Materials Project"}, {"formula": "Pb2TeO6", "space_group": "P-31c", "share_of_atoms": 0.333, "formation_energy_eV_per_atom": -1.129, "structure_is_by_analogy": true}, {"formula": "PbTeO4", "space_group": "C2/c", "share_of_atoms": 0.222, "formation_energy_eV_per_atom": -1.194, "structure_is_from": "OQMD"}, {"formula": "O2", "space_group": "C2/m", "share_of_atoms": 0.074, "formation_energy_eV_per_atom": -0.028, "structure_is_from": "the Materials Project"}], "energy_above_that_mixture_meV_per_atom": 50}, "structure": {"cell": {"a": 5.47, "c": 9.616}, "sites": [["Pb", "2c", "1/3", "2/3", 0.25], ["Hg", "2b", 0, 0, 0], ["Te", "2d", "2/3", "1/3", 0.25], ["O", "12i", 0.032, 0.3822, 0.6361]], "relaxed_in": "r²SCAN", "before_relaxation": {"source": "a calculated one from the Alexandria database", "space_group": "P-31c", "cell": {"a": 5.544, "c": 9.813}, "sites": [["Pb", "2c", "1/3", "2/3", 0.25], ["Hg", "2b", 0, 0, 0], ["Te", "2d", "2/3", "1/3", 0.25], ["O", "12i", 0.0319, 0.3828, 0.6362]]}}, "notes_on_the_results": {"notes": ["With a gap as narrow as this crystal's, r²SCAN can put the wrong valley lowest, as it does in Ge.", "Through its 6 O, Pb shares edges with 3 Te, and corners with 6 Hg. Through its 6 O, Hg shares corners with 6 Pb and 6 Te. Through its 6 O, Te shares edges with 3 Pb, and corners with 6 Hg.", "The formation energy is relative to fcc Pb, solid Hg, trigonal Te and O₂ molecules.", "No moments survive from a start with parallel spins.", "The band gap is indirect, from M to Γ. The least direct gap lies at Γ.", "Spin–orbit coupling changes the gap by at most a third, and on average narrows the direct gaps by under a third of the least one, so the bands are taken not to be inverted by it.", "In r²SCAN, a gap as narrow as this crystal's is often half the real one, or less."]}, "run_times": {"relaxation_and_ground_state": ["The learned potential PET-MAD, first guess at the structure, which DFT may not use (18 atoms): 13 s on 4 vCPUs (AMD EPYC).", "r²SCAN single point, 6 runs (18 atoms): from 14 s (75 k-points, light settings) to 26 s (196 k-points) on 4 vCPUs (Intel Xeon), summing to 1.9 min.", "r²SCAN relaxation (18 atoms, 75 k-points, 6 steps): 4 s on 16 vCPUs (AMD EPYC).", "r²SCAN single point with band energies (18 atoms, 144 k-points, bands at 73 k-points): 17 s on 16 vCPUs (Intel Xeon).", "r²SCAN single point with band energies (18 atoms, 144 k-points, bands at 21 k-points): 28 s on 4 vCPUs (Intel Xeon).", "r²SCAN+SOC single point with band energies, 2 runs (18 atoms, 75 k-points): 23 s (with a search for the band edges over many further k-points) and 24 s (bands at 9 k-points) on 16 vCPUs (Intel Xeon).", "Together these used 28 vCPU-minutes."]}}